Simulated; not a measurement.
{"compound": "Hf(C5H5)3", "formula": "C15H15Hf", "g_per_mol": 373.8, "ligands_with_charges_guessed_from_their_bond_lengths": {"C5H5": "c1cc[cH-]c1, bound by 5 C"}, "crystal": "The start is a measured structure (at 150 K, Burlakov et al., 2011, doi:10.1107/S1600536811014516; COD 2230093). As it's used here, it's in P6_3/m and is made of molecules, with 2 C15H15Hf in a primitive cell.", "method": "Plane-wave PAW DFT in VASP 6.6.1, at 520 eV, without spin–orbit coupling. rev-vdW-DF2 relaxed the crystal, with its cell and in its starting symmetry unless a mode at Γ proved clearly unstable, and the free molecule. r²SCAN-D4, r²SCAN+rVV10 and, in all but the dearest crystals, PBE0-D4 are single points on those structures. The compound is taken to stay this crystal and to evaporate whole: melting, other crystal forms, the loss of a ligand and decomposition weren't calculated, so a value doesn't show that it can be sublimed. Each molecule is in a cube that keeps it over 9 Å from its images, with a dipole correction. The crystal's k-mesh is 2×2×2 for its energies, in a primitive cell of 7.9×7.9×10.1 Å. PBE0's exact exchange is cut off at 7 Å in both phases. No larger or smaller molecule was tried in the vapour. Its vibrations weren't calculated, so it has no vapour pressure, and the crystal's stability is untested.", "known_errors": ["In a check against measurements, rev-vdW-DF2 met our marks for enthalpies and temperatures, but missed our mark for changes between like compounds. They're mostly halides, carbonyls, cyclopentadienyls and β-diketonates, with no amide or alkoxide. Some vibrations, single points and gases' shapes were redone after its first scores.", "On 69 measured crystals the enthalpy's mean error was 13% in rev-vdW-DF2, 13% in r²SCAN-D4, 19% in r²SCAN+rVV10 and 11% in PBE0-D4, with biases of +8%, +3%, +17% and +3%. Part of that is the measurements', as two of one compound differ by 13% on average, in the 39 that have several. In rev-vdW-DF2 the change between 92 like pairs was off by 14 kJ/mol (81% of its mean size), with the right sign in 40 of the 53 changes of 10 kJ/mol or more.", "On 29, the kelvins at which a measured pressure is reached were off by 8%, 12%, 8% and 12%, in that order of methods, and the pressures by a mean 1.0, 1.6, 1.0 and 1.7 powers of ten. For the 16 metal-organics, hypothetical packings included, log10 of the calculated pressure over the measured one averaged +1.2, +1.9, +0.1 and +2.4, and 9 M(acac)3's entropies of sublimation were 12 to 20% too high, which r²SCAN+rVV10's high enthalpies offset.", "Hypothetical packings were off by 24% in 25 enthalpies and 15% in 6 temperatures, in rev-vdW-DF2. The worst temperature, ZrBr4's, was off by -44%.", "A second DFT program, our DFT code, repeated 44 early crystals' static energies on the same structures. It differed by a mean 1.5% in r²SCAN+rVV10, but was always lower in rev-vdW-DF2: by 4 to 7% for compounds with carbon, and by up to 18% for halides.", "In small crystals, 680 eV (six tested) or finer grids (five) moved the static energies by 0.6% at most. Another 3 Å on the least vacuum and the mesh's least repeat (eleven) moved them by up to 0.3%, or 2% in SbI3. A larger cell for the vibrations moved six crystals' entropies by up to 1.6%, and their lowest optical modes by up to 7%, but in 39 whose first cell had forces of over 0.04 eV/Å it moved the entropy by up to 6%, and in 17 of those a low mode by 10 to 58%. ", "For a random 30 early molecules of over 35 atoms, a longer search of the gas's shapes, from another seed, gained at most 0.6 kJ/mol (0.3% of the static energy). "], "spin": {"net_unpaired_electrons": "1", "about": "The lowest that was found in r²SCAN, for the molecule in its starting shape. It's held in both phases, with the crystal's molecules parallel.", "others_in_kJ_per_mol_above_it": {"3": 367}}, "sublimation": [{"change": "Hf(C5H5)3, crystal → Hf(C5H5)3, gas", "static_energy_kJ_per_mol": {"rev-vdW-DF2": 126.7, "r²SCAN-D4": 108.8, "r²SCAN+rVV10": 131.9, "PBE0-D4": 105.1, "range": "26.8 kJ/mol, 23% of their mean size"}, "enthalpy_at_298_K_kJ_per_mol_guessed_as_2RT_less": {"rev-vdW-DF2": 121.7, "r²SCAN-D4": 103.9, "r²SCAN+rVV10": 127.0, "PBE0-D4": 100.2, "range": "26.8 kJ/mol, 24% of their mean size"}}], "parts_of_the_first_static_energy_kJ_per_mol": {"parting_the_rigid_molecules_in_rev-vdW-DF2": 127.7, "their_relaxing_in_the_gas_in_rev-vdW-DF2": -1.0, "the_D4_term_of_r²SCAN-D4": 62.5, "the_D4_term_of_PBE0-D4": 105.5}, "in_rev-vdW-DF2": {"mean_bonds_Å": {"measured": {"Hf–C": 2.566}, "relaxed_crystal": {"Hf–C": 2.555}, "gas": {"Hf–C": 2.554}}, "crystal": {"density_g_per_cm3": 2.265, "short_contacts_between_molecules_Å": {"C···H": 2.7, "H···H": 2.34, "C···C": 3.54}, "space_group": "P6_3/m", "hall_symbol": "-P 6c", "cell_Å_and_degrees": [7.904, 7.904, 10.132, 90.0, 90.0, 120.0], "fractional_sites": "Hf 0.3333 0.6667 0.2500; C 0.4378 0.4164 0.1804; C 0.2426 0.3483 0.1364; C 0.1214 0.2966 0.2500; H 0.5652 0.4651 0.1171; H 0.1927 0.3252 0.0344; H 0.9635 0.2300 0.2500"}, "gas": {"Hf(C5H5)3": {"search": "The learned potential OrbMol-v2 relaxed 16 shaken starts, with any groups turned, and no other isomer tried. DFT relaxed the shape that it has in the crystal's start, and the potential's lowest. They ended within 0.3 kJ/mol. One ring was then turned halfway to its next atom and it was relaxed again, which gained under 0.3 kJ/mol, if anything.", "ligand_atoms_at_bonding_distance": "Hf has 15 C", "dipole_D_in_r²SCAN": 0.05, "structure_Å": "Hf 0.000 0.000 0.000; C -2.337 0.285 1.027; C -1.513 1.228 1.674; C -2.425 0.639 -0.351; C -1.079 2.180 0.707; C -1.701 1.848 -0.525; C 0.660 -0.688 -2.346; C 1.889 -0.513 -1.659; C 0.069 0.599 -2.497; C 2.007 0.852 -1.289; C 0.893 1.542 -1.850; C -0.255 -2.262 1.111; C -0.188 -1.334 2.184; C 1.032 -2.299 0.499; C 1.092 -0.721 2.168; C 1.856 -1.356 1.147; H -2.803 -0.586 1.480; H -1.223 1.222 2.721; H -3.018 0.127 -1.105; H -0.460 3.053 0.903; H -1.610 2.403 -1.451; H 0.281 -1.618 -2.766; H 2.601 -1.297 -1.424; H -0.874 0.801 -2.998; H 2.839 1.308 -0.758; H 0.707 2.609 -1.757; H -1.100 -2.898 0.859; H -0.991 -1.107 2.875; H 1.306 -2.927 -0.344; H 1.458 0.028 2.867; H 2.887 -1.119 0.897"}}}, "run_times": ["r²SCAN single point on a molecule, to choose its spin, in VASP, 2 runs (31 atoms): 70 to 741 s each on 16 vCPUs (AMD EPYC).", "rev-vdW-DF2 relaxation of a crystal and its cell in VASP (62 atoms): 881 s on 16 vCPUs (AMD EPYC).", "single points on a crystal, up to r²SCAN+rVV10, in VASP (62 atoms): 322 s on 16 vCPUs (Intel Xeon).", "single points on a crystal, up to PBE0, in VASP (62 atoms): 3,698 s on 16 vCPUs (AMD EPYC).", "rev-vdW-DF2 single point on a molecule in its crystal's shape, in VASP (31 atoms): 1,996 s on 16 vCPUs (AMD EPYC).", "a search of a molecule's shapes, with the learned potential OrbMol-v2 (31 atoms): 100 s on 8 vCPUs (AMD EPYC).", "rev-vdW-DF2 relaxation of a molecule in VASP, 3 runs (31 atoms): 552 to 900 s each on 16 vCPUs (AMD EPYC).", "single points on a molecule, up to r²SCAN+rVV10, in VASP (31 atoms): 2,424 s on 16 vCPUs (AMD EPYC).", "single points on a molecule, up to PBE0, in VASP (31 atoms): 1,788 s on 16 vCPUs (AMD EPYC)."]}